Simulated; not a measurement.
{"formula": "EuPd2Sn2", "space_group": "P4/nmm", "property": "relaxed structure and formation energy", "method": {"name": "r²SCAN", "program": "dft", "known_error": "On alloys and other crystals with few anions or none in our tests, it missed measured formation enthalpies by 0.05 eV per atom and volumes by 1.5% on average. Its competing phases and elements may have used any of our builds. Put on one zero, their energies agreed within 0.13 meV per atom in nine of ten, but about one magnetic run in fifty ended in another state."}, "notes": ["A learned potential took the relaxation's first steps, and DFT finished it. No distortion of lower symmetry was looked for, except any that an order of spins or orbitals brings, so the crystal may be unstable against one.", "The values with spin–orbit coupling rest on a further run, with no atom moved and the spins started along c. All the others leave it out.", "The hull is built from a list of measured and predicted phases of these elements, in the same method. Most of those were relaxed by a learned potential and then loosely by DFT, which in a few left the potential's cell as it was.", "In our tests the cohesive energies of 22 transition metals missed by 0.4 eV per atom on average, and a compound carries its elements' errors in proportion.", "The states at the Fermi level are averaged over about 0.1 eV.", "A label such as Pd1 counts that element's sites, in the structure's order.", "So a metal's formation energy can be about 0.1 eV too high for each Sn atom, as our fit to measured intermetallics also finds, with a wide scatter. That changes its energy above the hull only where elemental Sn is a competing phase.", "r²SCAN can choose the wrong magnetic order in a metal."], "caution": "Some of these results are doubtful; see the notes after them.", "structure": {"origin_choice": 2, "cell": {"a": 4.589, "c": 10.77}, "sites": [["Eu", "2c", 0.25, 0.25, 0.2452], ["Pd", "2a", 0.75, 0.25, 0], ["Pd", "2c", 0.25, 0.25, 0.6314], ["Sn", "2b", 0.75, 0.25, 0.5], ["Sn", "2c", 0.25, 0.25, 0.8756]], "relaxed_in": "r²SCAN", "before_relaxation": {"source": "a calculated one from the Materials Project", "space_group": "P4/nmm", "origin_choice": 2, "cell": {"a": 4.633, "c": 10.636}, "sites": [["Eu", "2c", 0.25, 0.25, 0.2457], ["Pd", "2a", 0.75, 0.25, 0], ["Pd", "2c", 0.25, 0.25, 0.6299], ["Sn", "2b", 0.75, 0.25, 0.5], ["Sn", "2c", 0.25, 0.25, 0.8764]]}}, "values": {"formation_energy_eV_per_atom": -0.76, "energy_above_hull_meV_per_atom": 0, "cohesive_energy_eV_per_atom": 4.14, "band_gap_eV": 0.0, "states_at_fermi_level_per_eV_per_atom": 0.63, "unenhanced_sommerfeld_coefficient_mJ_per_K2_per_mol_of_atoms": 1.48, "density_g_per_cm3": 8.82, "volume_Å3_per_atom": 22.68, "magnetic_order": "antiferromagnetic", "kind_of_order_is_decided_in_this_method": true, "net_moment_μB_per_formula_unit": 0.0, "formation_energy_with_spin_orbit_eV_per_atom": -0.759, "band_gap_with_spin_orbit_eV": 0.0, "states_at_fermi_level_with_spin_orbit_per_eV_per_atom": 0.83, "dimensions_of_bonding": 3, "is_polar": false, "nearest_neighbours_Å": {"Pd–Sn": 2.63, "Eu–Sn": 3.5}, "neighbours": {"Eu": "8 Sn (4 at 3.50 and 4 at 3.58 Å) and 8 Pd (4 at 3.50 and 4 at 3.51 Å) [1 more Sn at 3.98 Å]", "Pd1": "4 Sn at 2.66 Å, 4 Pd at 3.25 Å and 4 Eu at 3.50 Å", "Pd2": "5 Sn (1 at 2.63 and 4 at 2.70 Å) and 4 Eu at 3.51 Å", "Sn1": "4 Pd at 2.70 Å, 4 Sn at 3.25 Å and 4 Eu at 3.58 Å [distorted cuboctahedron]", "Sn2": "5 Pd (1 at 2.63 and 4 at 2.66 Å) and 4 Eu at 3.50 Å [1 more Eu at 3.98 Å]"}, "lowest_mixture_of_other_formulas": [{"formula": "Eu2Pd3Sn5", "space_group": "Cmc2_1", "share_of_atoms": 0.5, "formation_energy_eV_per_atom": -0.696, "structure_is_by_analogy": true}, {"formula": "EuPd2Sn", "space_group": "Pna2_1", "share_of_atoms": 0.4, "formation_energy_eV_per_atom": -0.797, "structure_is_by_analogy": true}, {"formula": "PdSn", "space_group": "Pnma", "share_of_atoms": 0.1, "formation_energy_eV_per_atom": -0.503, "structure_is_from": "the Materials Project"}], "energy_above_that_mixture_meV_per_atom": -43}, "notes_on_the_results": {"notes": ["The formation energy is relative to distorted bcc Eu (antiferromagnetic in r²SCAN), fcc Pd (ferromagnetic in r²SCAN, unlike the real metal; the moments lower that metal by about 10 meV per Pd atom) and grey Sn.", "Another structure of this formula, one built by analogy with a form of CaPd₂Sn₂, in space group P2_1/m, lies 4 meV per atom above the crystal, which counts as a tie, and has nearly the same volume.", "The relaxed crystal is itself among the listed phases, one from the Materials Project, and the Materials Project or the COD lists a sample in its space group.", "Spin–orbit coupling's change in the states at the Fermi level is so large that it may come from a sharp peak in the density of states, and is then unreliable."]}, "run_times": {"relaxation_and_ground_state": ["r²SCAN single point, 4 runs (10 atoms, spin-polarised): from 20 s (75 k-points) to 43 s (196 k-points, light settings) on 4 vCPUs (AMD EPYC), summing to 1.9 min.", "r²SCAN single point, 6 runs (spin-polarised): from 13 s (10 atoms, 384 k-points) to 40 s (20 atoms, 192 k-points) on 16 vCPUs (AMD EPYC), summing to 2.5 min.", "r²SCAN relaxation (10 atoms, 192 k-points, spin-polarised, 6 steps): 25 s on 16 vCPUs (AMD EPYC).", "r²SCAN single point with band energies (20 atoms, 192 k-points, bands at 130 k-points, spin-polarised): 77 s on 16 vCPUs (AMD EPYC).", "r²SCAN single point with density of states (20 atoms, 75 k-points, 600-point k-mesh for the density of states, spin-polarised): 48 s on 16 vCPUs (AMD EPYC).", "r²SCAN+SOC single point with density of states (20 atoms, 75 k-points, 600-point k-mesh for the density of states): 27 min on 16 vCPUs (AMD EPYC).", "Together these used 8.5 vCPU-hours."]}}